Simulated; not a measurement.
{"formula": "Zr4CoCu", "space_group": "P4/mcc", "property": "Bader charges", "method": {"name": "r²SCAN, with Bader's analysis of the density", "program": "our DFT code", "known_error": "In our tests on over 100 crystals, our DFT code's and VASP's mean charges of an element differed by 0.01 e in the median, and by about 0.3 e at most, in perchlorates, where our DFT code's match a calculation with all the electrons."}, "notes": ["A Bader charge is not an oxidation state: in a salt it's usually smaller, and in an alloy it also counts how the atoms share the space.", "Our own script averages the atoms' charges, and gives any maximum of the density on a bond between two like atoms of a non-metal or metalloid to those atoms.", "Electrons between the atoms, as in an electride, count as an atom's unless the density has a maximum there.", "The remaining notes are on the crystal's structure and ground state.", "r²SCAN puts the magnetic metals Cr, Fe and Co too low in energy beside many of their compounds, so one that has been made can seem unstable, most of all where that element is among its competing phases."], "caution": "The crystal's structure or ground state is in some doubt; see the notes after the results.", "structure": {"cell": {"a": 6.472, "c": 5.36}, "sites": [["Zr", "8m", 0.1564, 0.3257, 0], ["Co", "2a", 0, 0, 0.25], ["Cu", "2c", 0.5, 0.5, 0.25]], "relaxed_in": "r²SCAN", "starting_structure": "a calculated one from the Alexandria database"}, "values": {"mean_charges_e": {"Zr": 0.77, "Co": -1.75, "Cu": -1.32}, "mean_basin_volumes_Å3": {"Zr": 18.6, "Co": 18.7, "Cu": 19.2}}, "ground_state": {"method": "r²SCAN", "program": "our DFT code", "energy_above_hull_meV_per_atom": 29, "magnetic_order": "antiferromagnetic", "kind_of_order_is_decided_in_this_method": false}, "notes_on_the_results": {"notes": ["The remaining notes are on the crystal's structure and ground state.", "The magnetic order is undecided, since the lowest states are too close to rank with confidence. DFT often gives a metal weak moments that the real one lacks, so this one's may not be real."]}, "run_times": {"this_property": ["Our DFT code, r²SCAN single point with Bader charges (24 atoms, 192 k-points, spin-polarised): 1.7 min on 16 vCPUs (AMD EPYC)."]}}